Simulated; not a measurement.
{"material": "amorphous Hf₆₅Ti₁₉La₁₆ oxide", "nominal_atomic_percent": {"Hf": 22.26, "La": 5.48, "O": 65.75, "Ti": 6.51}, "how_its_cells_were_made": "The learned potential PET-MAD-S 1.6 cooled 6 melts of about 99 atoms (starting temperature 4300 to 4500 K) at 94 to 99 K/ps, with its pressure corrected to DFT's, to 45% of their starting temperature, and then to 300 K in a few ps. VASP, in r²SCAN+rVV10 without spin, then relaxed each glass's atoms and volume at 0 K. Springs kept the hot anions from pairing. So fast a quench leaves more disorder than a real glass has, and the composition may really crystallise or unmix.", "cells": 6, "density": {"method": "The volume that VASP's r²SCAN+rVV10 gave after the learned potential's quench.", "known_error": "It was 4% from the measured density (root mean square) in 45 oxide glasses and dense films.", "g_per_cm3": 7.88}, "thermal_conductivity": {"method": "Calculated by the harmonic theory of Allen and Feldman, in r²SCAN+rVV10 without spin, by our plane-wave PAW DFT code. That relaxed each cell's atoms again at its volume, to 0.003 eV/Å, and found its force constants by perturbation theory, at 500 eV and Γ. They were interpolated to 4×4×4 wavevectors, with the long-ranged forces of the Born charges. A mode's diffusivity sums its couplings to the others by the heat flux, and we gave that sum's delta function a Gaussian's standard deviation of 1.1 to 1.2 meV, which is four spacings of the lower half of the modes. The modes have Bose–Einstein statistics, and the structure is frozen at every temperature. Anharmonicity, the long free paths of sound waves, any electrons' heat and a film's interfaces are left out.", "known_error": "It usually reads low, and it failed its check on films. For about 55 bulk oxide glasses at room temperature, it gave a median 0.8 of the measured value, and 0.65 to 1.1 for eight in ten. About a quarter of those were measured as diffusivities, which we multiplied by our own heat capacities. For 19 oxide and nitride films the median was 0.8 too, but that range was 0.5 to 1.6, and it predicted the changes between one laboratory's films no better than assuming none. In–Zn and In–Ga–Zn oxides read 0.45 to 0.75, and no oxide of Hf or Zr could be checked. Other temperatures are nearly unchecked, and the cold values can be much lower still, as Si₃N₄'s was at 100 K.", "numerical_tests": "In tests on three to fourteen oxide cells each, other k-points, a higher cutoff or HSE06 moved the value at 300 K by under 2%. Twice the atoms moved Al₂O₃'s by 2%, and SiO₂'s by −1 ± 8%. VASP's force constants, with our own sum, agreed within 3% in two cells.", "at_300_k_w_per_m_k": 0.803, "its_standard_error_over_the_cells": 0.02, "by_cell_at_300_k_w_per_m_k": {"1": 0.757, "2": 0.751, "3": 0.844, "4": 0.815, "5": 0.843, "6": 0.811}, "thermal_diffusivity_at_300_k_mm2_per_s": 0.326, "by_temperature_w_per_m_k": {"100 K": 0.388, "150 K": 0.54, "200 K": 0.657, "250 K": 0.742, "300 K": 0.803, "400 K": 0.88, "500 K": 0.923, "600 K": 0.949}}, "minimum_thermal_conductivity": {"method": "Cahill and Pohl's formula, for comparison, with the speeds of sound from Voigt's averages of VASP's r²SCAN+rVV10 elastic constants. For those a learned potential proposed how the ions follow a strain.", "known_error": "For about 75 oxides and nitrides, the value at 300 K was a median 1.0 times the measured one, and 0.7 to 1.6 for eight in ten. Such cells' Young's moduli average about a fifth under the measured ones, so the speeds are probably a tenth low.", "longitudinal_and_transverse_speeds_km_per_s": [4.75, 2.47], "at_300_k_w_per_m_k": 0.89, "at_high_temperature_w_per_m_k": 0.98}, "thermodynamics": {"method": "Our harmonic sums over the same r²SCAN+rVV10 modes of our DFT code, at constant volume.", "known_error": "They weren't checked against measurements. They leave out anharmonicity, expansion, the glass transition and the configurational entropy.", "heat_capacity_j_per_g_k": {"100 K": 0.134, "150 K": 0.198, "200 K": 0.248, "250 K": 0.285, "300 K": 0.313, "400 K": 0.347, "500 K": 0.367, "600 K": 0.379}, "vibrational_entropy_at_300_k_j_per_k_and_mole_of_atoms": 20.7, "zero_point_energy_mev_per_atom": 66.5}, "vibrations": {"method": "Our sums over the same harmonic r²SCAN+rVV10 modes and Allen–Feldman diffusivities of our DFT code, with the cells pooled. A participation ratio is 1 where all atoms share a mode's energy equally.", "known_error": "They weren't checked against measurements. In four cells of various glasses, VASP's wavenumbers agreed within about 5 cm⁻¹ (root mean square). So small a cell describes the lowest band poorly, and overstates a localised mode's participation ratio.", "columns": ["per cent of the modes", "their mean diffusivity in mm²/s", "per cent of the conductivity at 300 K", "their mean participation ratio at Γ", "per cent of the infrared intensity at Γ, by the Born charges of every cell"], "by_wavenumber_per_cm": {"0 to 50": [2.0, 0.737, 5.9, 0.17, 0.1], "50 to 100": [8.7, 0.443, 15.3, 0.22, 0.9], "100 to 150": [10.2, 0.358, 14.2, 0.27, 2.0], "150 to 200": [8.9, 0.299, 10.0, 0.34, 3.9], "200 to 250": [7.9, 0.253, 7.3, 0.37, 6.9], "250 to 300": [7.4, 0.279, 7.2, 0.37, 10.7], "300 to 350": [7.3, 0.3, 7.2, 0.36, 12.5], "350 to 400": [7.0, 0.304, 6.6, 0.36, 12.5], "400 to 450": [7.2, 0.321, 6.7, 0.34, 11.5], "450 to 500": [6.8, 0.298, 5.4, 0.32, 11.2], "500 to 550": [5.9, 0.287, 4.1, 0.29, 7.5], "550 to 600": [5.6, 0.277, 3.4, 0.29, 6.8], "600 to 650": [4.0, 0.306, 2.4, 0.27, 4.6], "650 to 700": [2.9, 0.32, 1.7, 0.28, 3.1], "700 to 750": [3.4, 0.259, 1.4, 0.23, 2.2], "750 to 800": [2.8, 0.193, 0.8, 0.16, 1.6], "800 to 850": [1.5, 0.146, 0.3, 0.1, 1.6], "850 to 900": [0.5, 0.085, 0.1, 0.05, 0.5]}}, "dielectric_response": {"method": "Perturbation theory in r²SCAN+rVV10 by our DFT code, on a shifted 2×2×2 mesh, with the ions' part from the harmonic modes at Γ. One soft mode can dominate that part in a cell, so these are medians over every cell.", "known_error": "These weren't themselves checked against measurements. In 356 oxide cells both constants were a median 2% above those of a method in VASP, whose static constant erred by about 25% against measured oxides. That one was 1.6 to 1.8 times too high for five of nine films with much La or Zr, and only 0.4 to 0.6 of the four highest measured constants, those of Nb₂O₅, SrTa₂O₆, LaLuO₃ and a bismuth borate.", "electronic_dielectric_constant": 4.51, "static_dielectric_constant": 21.8, "mean_born_charges_e": {"Hf": 5.02, "La": 4.36, "O": -2.53, "Ti": 4.76}}, "run_times": ["r²SCAN+rVV10 relaxation, perturbation theory with a field and Allen–Feldman sums in our DFT code, 6 runs (97 to 102 atoms): 717 to 880 s each on 16 vCPUs (AMD EPYC)."]}